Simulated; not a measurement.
{"formula": "Ti4Nb3", "space_group": "P2_1/m", "property": "relaxed structure and formation energy", "method": {"name": "r²SCAN", "program": "dft", "known_error": "On alloys and other crystals with few anions or none in our tests, it missed measured formation enthalpies by 0.05 eV per atom and volumes by 1.5% on average. Its competing phases and elements may have used any of our builds. Put on one zero, their energies agreed within 0.13 meV per atom in nine of ten, but about one magnetic run in fifty ended in another state."}, "notes": ["The hull is built from a list of measured and predicted phases of these elements, in the same method. Most of those were relaxed by a learned potential and then loosely by DFT, which in a few left the potential's cell as it was.", "In our tests the cohesive energies of 22 transition metals missed by 0.4 eV per atom on average, and a compound carries its elements' errors in proportion.", "The states at the Fermi level are averaged over about 0.1 eV.", "A label such as Ti1 counts that element's sites, in the structure's order.", "The formation energy is relative to ω-Ti (lower in r²SCAN than its usual form) and bcc Nb.", "Our list of phases has no other structure of this formula, so none was compared.", "r²SCAN can give a metal moments that are too large, or that the real one lacks, and can choose the wrong order."], "caution": "Some of these results are doubtful; see the notes after them.", "structure": {"cell": {"a": 7.349, "b": 4.477, "c": 8.149, "beta": 112.81}, "sites": [["Ti", "2e", 0.0835, 0.25, 0.1059], ["Ti", "2e", 0.2203, 0.25, 0.8196], ["Ti", "2e", 0.654, 0.25, 0.9584], ["Ti", "2e", 0.9386, 0.25, 0.3885], ["Nb", "2e", 0.3572, 0.25, 0.5381], ["Nb", "2e", 0.5067, 0.25, 0.254], ["Nb", "2e", 0.7946, 0.25, 0.6729]], "relaxed_in": "r²SCAN", "before_relaxation": {"source": "a calculated one from the Open Quantum Materials Database", "space_group": "P2_1/m", "cell": {"a": 7.263, "b": 4.558, "c": 7.986, "beta": 112.27}, "sites": [["Ti", "2e", 0.055, 0.25, 0.1097], ["Ti", "2e", 0.202, 0.25, 0.8215], ["Ti", "2e", 0.625, 0.25, 0.9644], ["Ti", "2e", 0.9309, 0.25, 0.3986], ["Nb", "2e", 0.3509, 0.25, 0.5365], ["Nb", "2e", 0.5003, 0.25, 0.2514], ["Nb", "2e", 0.7909, 0.25, 0.6819]]}}, "values": {"formation_energy_eV_per_atom": 0.053, "energy_above_hull_meV_per_atom": 53, "cohesive_energy_eV_per_atom": 5.38, "band_gap_eV": 0.0, "states_at_fermi_level_per_eV_per_atom": 1.26, "unenhanced_sommerfeld_coefficient_mJ_per_K2_per_mol_of_atoms": 2.97, "density_g_per_cm3": 6.32, "volume_Å3_per_atom": 17.65, "magnetic_order": "antiferromagnetic", "kind_of_order_is_decided_in_this_method": false, "net_moment_μB_per_formula_unit": 0.0, "dimensions_of_bonding": 3, "is_polar": false, "nearest_neighbours_Å": {"Nb–Nb": 2.75, "Ti–Ti": 2.78, "Ti–Nb": 2.79}, "neighbours": {"Ti1": "5 Nb (3 at 2.79 to 2.87 and 2 at 3.31 to 3.34 Å) and 9 Ti at 2.80 to 3.38 Å", "Ti2": "9 Ti (6 at 2.78 to 2.94 and 3 at 3.32 to 3.38 Å) and 5 Nb at 2.84 to 3.34 Å", "Ti3": "5 Nb at 2.80 to 3.27 Å and 9 Ti at 2.80 to 3.43 Å", "Ti4": "7 Ti (5 at 2.78 to 2.89 and 2 at 3.31 to 3.32 Å) and 7 Nb at 2.84 to 3.33 Å", "Nb1": "8 Nb at 2.75 to 3.29 Å and 6 Ti (2 at 2.84 and 4 at 3.27 to 3.33 Å)", "Nb2 and Nb3": "6 Nb at 2.75 to 3.36 Å and 8 Ti at 2.79 to 3.34 Å"}, "lowest_mixture_of_other_formulas": [{"formula": "Ti", "share_of_atoms": 0.571}, {"formula": "Nb", "share_of_atoms": 0.429}], "energy_above_that_mixture_meV_per_atom": 53}, "notes_on_the_results": {"notes": ["DFT reaches this structure both by itself and after a learned potential has taken the relaxation's first steps. No distortion of lower symmetry was looked for, except any that an order of spins or orbitals brings, so the crystal may be unstable against one.", "The magnetic order is undecided, since the lowest states are too close to rank with confidence."]}, "run_times": {"relaxation_and_ground_state": ["The learned potential PET-MAD, first guess at the structure, which DFT may not use (14 atoms): 11 s on 4 vCPUs (AMD EPYC).", "r²SCAN single point (14 atoms, 45 k-points, spin-polarised): 29 s on 4 vCPUs (AMD EPYC).", "r²SCAN single point, 62 runs: from 10 s (14 atoms, 180 k-points, light settings) to 74 s (28 atoms, 90 k-points, spin-polarised, light settings) on 16 vCPUs, summing to 32 min.", "r²SCAN relaxation, 4 runs (spin-polarised): from 27 s (14 atoms, 60 k-points, 7 steps) to 3.7 min (28 atoms, 80 k-points, 14 steps) on 16 vCPUs (AMD EPYC), summing to 6.8 min.", "r²SCAN single point (14 atoms, 40 k-points, spin-polarised): 60 s on 4 vCPUs (AMD EPYC).", "r²SCAN single point (14 atoms, 180 k-points, spin-polarised, light settings): 7.5 min on 16 vCPUs (AMD EPYC).", "r²SCAN single point with band energies (28 atoms, 192 k-points, bands at 168 k-points, spin-polarised): 2.7 min on 16 vCPUs (AMD EPYC).", "Together these used 13 vCPU-hours."]}}